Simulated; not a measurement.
{"material": "amorphous SiO₂/largely crystalline HfO₂ with an oxide layer of 50% Be and 50% Ho, at 10.9×10¹⁴ cations/cm²", "family": "thinner and thicker dipole layers between amorphous silica and largely crystalline hafnia", "design": {"dopant": "Ho", "codopant": "Be", "share": 50, "cations": 12}, "added_cations_1e14_per_cm2": {"Be": 5.44, "Ho": 5.44}, "method": "Learned potentials made this structure. NEP89 quenched the two films, and PET-MAD relaxed them, and then, with every mass set to 25 u, melted the middle of the stack at 5000 K, held it at 3200 K for 4.5 ps, cooled it to 1400 K in 9 ps and then to 100 K, and relaxed it. r²SCAN in our DFT code at 500 eV (PAW, Γ point, dipole correction) then relaxed it for up to 12 steps, towards 0.12 eV/Å. Atoms tagged 0 stayed where the potentials put them, and those tagged 2 moved as one body. The undoped stacks' and crystalline oxides' values were calculated beforehand in our DFT code, with the same PAW files. A threshold shift is the vacuum step of a blank, which is the same stack with a layer of HfO₂, less this stack's. The learned potential is poor for open 4f shells, so it melted Y in place of Ho, and only the DFT relaxation tells the two apart. There Ho is trivalent, with its 4f electrons held in the core, so their levels are left out of the gap. The blank's layer has as many cations as this one. What HSE06 adds to the blank is taken from a blank with eight. No cell was tested for whether bonds still join the silica to the hafnia.", "check_against_measurements": "At this dose the method failed its check. With La, Al and Y, mean shifts from the blank were 0.37 V off, where predicting no shift gives 0.29, though the three came out in the measured order. From the stack with no layer, which wasn't the check's zero, they were 0.20 V off. The measured values were interpolated or scaled from other doses, and the other elements and quantities are unchecked at this one. No measured shift was compared for Be. No measured shift was compared for Ho.", "limits": "There is no silicon channel, gate metal or fixed charge, and the layer was put at the interface by hand. The potentials have no explicit long-range electrostatics. PET-MAD's energies favour large dipoles more than r²SCAN's do, so it probably exaggerates differences between layers. The slab's free faces can set its gap. The melt's height is fixed by an assumed volume for each oxide, which the added thickness mostly repeats.", "note": "This is one small glass. Its step scatters from glass to glass by 0.6 to 1.2 V, depending on the layer, so only the mean of many is a prediction. A state's shares are as our DFT code divides it among the atoms, and another division would give other shares.", "caution": "Some of these results are doubtful; see the notes after them.", "zero_of_the_shifts": "The blank only adds HfO₂ to HfO₂, which should shift nothing, yet its vacuum step lies 0.41 ± 0.05 V from that of the stack with no layer, for an unknown cause. So the zero of these shifts is unsure by about that much, and those from the blank were mostly more negative than the measured ones. This layer's mean shift is negative from the blank and positive from the stack with no layer, so the calculation doesn't show which way it moves a threshold.", "threshold_shift_of_all_cells_V": {"mean": -0.375, "standard_error": 0.075, "cells": 128, "mean_from_the_stack_with_no_layer": 0.035}, "r2SCAN": {"vacuum_step_hafnia_less_silica_eV": -1.923, "slab_gap_eV": 4.03, "highest_filled_state_shares": {"O": 0.94, "Si": 0.02, "Hf": 0.01, "Be": 0.02, "Ho": 0.01}, "lowest_empty_state_shares": {"O": 0.4, "Si": 0.0, "Hf": 0.59, "Be": 0.0, "Ho": 0.0}, "threshold_shift_V": -0.023, "largest_force_left_eV_per_angstrom": 0.053, "dopants": {"Be": {"effective_coordination_number": 3.16, "oxygen_bond_angstrom": 1.598, "share_of_its_oxygens_on_Si": 0.65, "share_of_its_oxygens_on_Hf": 0.29}, "Ho": {"effective_coordination_number": 5.87, "oxygen_bond_angstrom": 2.247, "share_of_its_oxygens_on_Si": 0.36, "share_of_its_oxygens_on_Hf": 0.64}}, "Si_O_Si_bridges": 39, "oxygens_on_one_Si": 18, "O_O_bonds": 0}, "structure_from_the_learned_potentials": {"cell_angstrom": [10.5, 10.5, 29.0], "elements": "O O O O O Si O Si O O O O Si O Si O Si O Si O O O O Si O Si Si Si O Si O O O Si O Si Si O Si Si O O Si O O Si O Si O O O O O O O Si Si O O O O Si O O O O O O Si O O Si O O O O Hf O Hf Hf Hf Hf O O O O O O O Hf O O O O O O Hf O Hf Hf O O O O O O Hf O O O O Hf O Hf O O O Hf O Hf O O O O Hf O O O O O Hf Hf Hf O O Hf Hf O O Hf O Hf Hf Hf O Be O Be O Be Be O Be O Ho Be O Ho O O Ho Ho O O O O O O O Ho Ho", "tags": "111010001010100110011111111010010001111111010010001100111010000001000010112111222221212221211121221211112122112121212222221122122212111112112112111111111111111111111111111", "positions_angstrom": [[3.78, 1.99, 9.897], [2.556, 7.766, 9.866], [3.781, 5.073, 13.671], [7.817, 4.798, 7.894], [6.014, 6.121, 12.167], [1.522, 1.25, 6.144], [5.402, 3.393, 7.638], [4.64, 0.647, 6.275], [3.075, 2.326, 15.98], [2.52, 8.545, 5.324], [4.066, 4.563, 9.697], [1.077, 5.396, 6.624], [4.314, 0.582, 9.305], [9.558, 6.74, 7.856], [8.636, 4.002, 6.738], [9.813, 0.925, 9.426], [2.658, 8.091, 11.48], [3.071, 0.876, 6.03], [10.462, 2.067, 8.497], [2.559, 6.7, 12.41], [1.516, 9.063, 11.952], [7.444, 6.653, 9.702], [0.25, 4.634, 11.984], [9.181, 5.033, 11.646], [7.907, 1.507, 10.95], [2.443, 1.209, 14.971], [5.513, 9.539, 11.627], [1.106, 8.886, 6.041], [8.279, 3.972, 12.424], [4.436, 5.568, 5.643], [0.708, 10.421, 5.581], [0.752, 3.091, 9.578], [4.964, 9.688, 5.641], [10.241, 6.297, 6.436], [1.336, 2.779, 5.538], [7.772, 7.909, 15.672], [3.909, 3.333, 10.759], [9.499, 10.151, 11.952], [0.825, 3.324, 11.167], [9.384, 0.979, 11.021], [9.34, 4.982, 9.998], [8.638, 6.542, 11.955], [2.011, 4.146, 6.17], [0.008, 2.045, 11.784], [1.316, 8.785, 7.668], [4.153, 4.334, 8.122], [10.34, 9.491, 14.102], [5.995, 3.208, 6.113], [0.04, 7.7, 5.658], [4.352, 5.691, 7.263], [6.777, 8.512, 11.495], [6.412, 7.78, 16.639], [7.597, 3.036, 6.008], [9.241, 5.176, 5.769], [2.955, 10.227, 9.187], [5.281, 5.861, 13.618], [7.181, 6.964, 11.315], [9.753, 3.099, 7.479], [5.783, 0.12, 12.782], [5.626, 4.54, 5.248], [3.855, 8.33, 7.563], [4.02, 8.399, 5.933], [4.667, 7.1, 5.197], [5.421, 1.825, 5.509], [1.115, 1.322, 7.689], [5.396, 10.376, 10.241], [2.792, 3.655, 7.524], [5.012, 0.698, 7.859], [2.661, 8.774, 8.585], [3.067, 4.83, 5.129], [2.447, 3.733, 11.554], [8.626, 5.834, 8.824], [4.281, 0.055, 18.214], [6.038, 2.973, 19.88], [2.354, 1.899, 23.87], [2.284, 10.377, 15.988], [4.058, 9.263, 19.733], [2.391, 8.12, 19.96], [7.604, 8.297, 23.443], [2.352, 5.711, 22.348], [0.603, 8.298, 23.446], [0.604, 3.046, 23.445], [7.604, 6.824, 22.055], [7.893, 9.411, 14.978], [0.603, 9.548, 21.861], [9.071, 7.774, 16.686], [0.604, 1.575, 22.055], [5.854, 7.152, 23.869], [0.604, 4.298, 21.863], [5.796, 6.703, 18.323], [9.351, 9.591, 23.816], [2.316, 7.504, 15.321], [2.377, 2.92, 19.852], [7.547, 0.21, 18.168], [9.352, 1.899, 23.869], [9.01, 2.935, 19.498], [4.104, 8.297, 23.446], [7.602, 1.574, 22.055], [9.662, 2.512, 14.617], [5.852, 5.71, 22.347], [9.194, 8.165, 19.662], [4.673, 7.248, 14.27], [5.797, 5.523, 20.171], [4.144, 8.683, 11.793], [2.353, 7.15, 23.871], [9.102, 1.509, 16.29], [5.852, 0.461, 22.345], [9.353, 7.15, 23.871], [5.878, 0.175, 20.274], [9.383, 0.21, 20.174], [4.101, 4.296, 21.864], [0.685, 9.263, 19.712], [7.603, 9.548, 21.859], [0.613, 3.929, 19.669], [4.101, 9.547, 21.862], [6.039, 8.205, 19.645], [2.351, 9.592, 23.819], [2.352, 0.462, 22.346], [0.603, 6.825, 22.056], [9.353, 0.462, 22.344], [5.853, 1.901, 23.87], [5.852, 4.342, 23.821], [8.354, 1.16, 13.887], [7.621, 5.677, 18.216], [7.603, 3.046, 23.446], [4.103, 1.574, 22.056], [9.368, 5.443, 20.21], [4.103, 6.823, 22.059], [7.601, 4.298, 21.862], [2.35, 4.341, 23.822], [7.593, 4.316, 19.809], [9.353, 5.711, 22.346], [7.64, 9.475, 19.805], [6.16, 4.903, 14.621], [8.843, 4.177, 15.118], [9.484, 1.334, 18.277], [4.096, 4.03, 19.719], [9.352, 4.34, 23.819], [2.331, 0.108, 20.109], [5.766, 1.419, 18.599], [5.854, 9.592, 23.818], [7.115, 0.839, 15.585], [9.517, 6.642, 18.362], [4.103, 3.046, 23.447], [6.544, 2.287, 16.957], [2.799, 5.153, 12.47], [4.096, 7.924, 18.009], [8.93, 10.057, 13.737], [0.437, 10.424, 18.053], [4.937, 0.658, 14.023], [3.08, 6.864, 14.075], [3.422, 0.812, 13.791], [0.277, 9.509, 12.612], [4.34, 5.274, 17.976], [4.915, 3.427, 15.946], [7.771, 5.209, 14.726], [1.008, 1.863, 14.563], [2.388, 6.558, 18.363], [5.86, 2.052, 14.485], [0.512, 5.286, 18.183], [6.775, 2.365, 12.45], [4.207, 8.728, 15.923], [7.868, 6.733, 14.625], [5.022, 3.353, 11.839], [0.545, 2.573, 18.122], [2.415, 5.365, 20.164], [0.694, 7.881, 18.088], [5.385, 10.374, 15.456], [4.251, 2.699, 18.164], [2.41, 1.412, 18.069], [0.644, 8.869, 15.97]]}, "structure_after_r2SCAN": {"cell_angstrom": [10.5, 10.5, 29.0], "elements": "O O O O O Si O Si O O O O Si O Si O Si O Si O O O O Si O Si Si Si O Si O O O Si O Si Si O Si Si O O Si O O Si O Si O O O O O O O Si Si O O O O Si O O O O O O Si O O Si O O O O Hf O Hf Hf Hf Hf O O O O O O O Hf O O O O O O Hf O Hf Hf O O O O O O Hf O O O O Hf O Hf O O O Hf O Hf O O O O Hf O O O O O Hf Hf Hf O O Hf Hf O O Hf O Hf Hf Hf O Be O Be O Be Be O Be O Ho Be O Ho O O Ho Ho O O O O O O O Ho Ho", "tags": "111010001010100110011111111010010001111111010010001100111010000001000010112111222221212221211121221211112122112121212222221122122212111112112112111111111111111111111111111", "positions_angstrom": [[3.862, 1.949, 9.958], [2.622, 7.742, 9.854], [3.997, 5.087, 13.718], [7.817, 4.798, 7.894], [6.14, 6.128, 12.123], [1.522, 1.25, 6.144], [5.402, 3.393, 7.638], [4.64, 0.647, 6.275], [3.184, 2.526, 15.742], [2.52, 8.545, 5.324], [4.038, 4.554, 9.689], [1.077, 5.396, 6.624], [4.337, 0.548, 9.299], [9.558, 6.74, 7.856], [8.636, 4.002, 6.738], [9.885, 0.879, 9.395], [2.771, 8.067, 11.461], [3.071, 0.876, 6.03], [10.462, 2.067, 8.497], [2.734, 6.679, 12.412], [1.603, 9.005, 11.933], [7.489, 6.686, 9.689], [0.341, 4.643, 11.942], [9.272, 5.031, 11.606], [7.955, 1.529, 10.788], [2.576, 1.442, 14.688], [5.607, 9.564, 11.572], [1.106, 8.886, 6.041], [8.465, 3.917, 12.437], [4.436, 5.568, 5.643], [0.708, 10.421, 5.581], [0.792, 3.085, 9.568], [4.964, 9.688, 5.641], [10.241, 6.297, 6.436], [1.336, 2.779, 5.538], [7.98, 8.068, 15.426], [3.961, 3.326, 10.756], [9.555, 10.13, 11.837], [0.911, 3.316, 11.148], [9.412, 0.978, 10.952], [9.336, 4.935, 9.972], [8.745, 6.537, 11.896], [2.011, 4.146, 6.17], [0.022, 2.065, 11.758], [1.316, 8.785, 7.668], [4.153, 4.334, 8.122], [10.46, 9.646, 13.983], [5.995, 3.208, 6.113], [0.04, 7.7, 5.658], [4.352, 5.691, 7.263], [6.879, 8.538, 11.51], [6.626, 7.945, 16.382], [7.597, 3.036, 6.008], [9.241, 5.176, 5.769], [2.954, 10.225, 9.203], [5.467, 5.933, 13.604], [7.281, 6.998, 11.295], [9.753, 3.099, 7.479], [5.891, 0.23, 12.634], [5.626, 4.54, 5.248], [3.855, 8.33, 7.563], [4.02, 8.399, 5.933], [4.667, 7.1, 5.197], [5.421, 1.825, 5.509], [1.115, 1.322, 7.689], [5.464, 10.291, 10.136], [2.792, 3.655, 7.524], [5.012, 0.698, 7.859], [2.661, 8.774, 8.585], [3.067, 4.83, 5.129], [2.52, 3.697, 11.587], [8.626, 5.834, 8.824], [4.518, 0.028, 17.826], [6.284, 3.011, 19.529], [2.624, 1.933, 23.47], [2.47, 10.571, 15.666], [4.306, 9.263, 19.367], [2.629, 8.149, 19.566], [7.873, 8.33, 23.043], [2.622, 5.744, 21.948], [0.873, 8.331, 23.046], [0.873, 3.08, 23.045], [7.873, 6.857, 21.655], [8.009, 9.54, 14.698], [0.872, 9.582, 21.461], [9.278, 7.973, 16.436], [0.874, 1.609, 21.655], [6.124, 7.185, 23.469], [0.874, 4.332, 21.462], [6.048, 6.728, 17.97], [9.621, 9.624, 23.416], [2.542, 7.597, 15.289], [2.613, 2.965, 19.506], [7.778, 0.262, 17.752], [9.622, 1.933, 23.469], [9.258, 2.983, 19.107], [4.374, 8.33, 23.046], [7.872, 1.608, 21.655], [9.796, 2.744, 14.176], [6.122, 5.744, 21.947], [9.451, 8.197, 19.329], [4.854, 7.339, 14.184], [6.053, 5.562, 19.781], [4.234, 8.713, 11.782], [2.622, 7.184, 23.471], [9.321, 1.657, 15.924], [6.122, 0.495, 21.945], [9.623, 7.183, 23.47], [6.151, 0.208, 19.889], [9.627, 0.259, 19.779], [4.371, 4.33, 21.464], [0.927, 9.295, 19.341], [7.872, 9.581, 21.459], [0.862, 3.983, 19.27], [4.371, 9.58, 21.462], [6.32, 8.233, 19.29], [2.62, 9.625, 23.419], [2.622, 0.495, 21.946], [0.873, 6.858, 21.656], [9.623, 0.495, 21.944], [6.123, 1.934, 23.47], [6.122, 4.376, 23.421], [8.472, 1.286, 13.613], [7.876, 5.732, 17.828], [7.873, 3.08, 23.046], [4.373, 1.608, 21.656], [9.624, 5.48, 19.815], [4.372, 6.856, 21.659], [7.87, 4.331, 21.462], [2.62, 4.375, 23.422], [7.841, 4.338, 19.404], [9.623, 5.744, 21.946], [7.906, 9.517, 19.401], [6.392, 5.047, 14.617], [9.119, 4.354, 14.985], [9.73, 1.407, 17.862], [4.324, 4.072, 19.346], [9.622, 4.373, 23.419], [2.59, 0.144, 19.726], [6.002, 1.455, 18.251], [6.123, 9.626, 23.418], [7.33, 0.992, 15.336], [9.764, 6.688, 18.0], [4.373, 3.079, 23.046], [6.799, 2.461, 16.713], [2.994, 5.136, 12.525], [4.352, 7.914, 17.719], [9.051, 10.182, 13.544], [0.67, 10.454, 17.671], [5.076, 0.848, 13.865], [3.277, 6.958, 14.055], [3.589, 1.106, 13.516], [0.361, 9.53, 12.512], [4.606, 5.269, 17.567], [5.069, 3.554, 15.756], [7.996, 5.346, 14.664], [1.151, 2.098, 14.256], [2.619, 6.596, 17.899], [6.026, 2.213, 14.287], [0.754, 5.328, 17.779], [6.841, 2.415, 12.271], [4.446, 8.913, 15.774], [8.09, 6.853, 14.428], [5.108, 3.488, 11.784], [0.809, 2.601, 17.779], [2.684, 5.423, 19.737], [0.93, 7.913, 17.756], [5.541, 10.578, 15.258], [4.467, 2.682, 17.859], [2.645, 1.44, 17.738], [0.877, 9.032, 15.768]]}, "notes_on_the_results": {"known_limit": "Where our DFT code holds a lanthanide's 4f shell in the core, it uses pslibrary's PAW files with an added f projector. That projector was set by agreement with VASP, so a repeat in VASP isn't wholly independent. "}, "run_times": ["melt and quench of 2 cells with the learned potential PET-MAD, 64 runs (171 atoms): 2,297 to 5,352 s each on 4 vCPUs (AMD EPYC, Intel Xeon).", "r²SCAN relaxation in our DFT code, 128 runs (171 atoms): 134 to 730 s each on 16 vCPUs (AMD EPYC, Intel Xeon).", "HSE06 single point in our DFT code, 4 runs (171 atoms): 404 to 484 s each on 16 vCPUs (AMD EPYC)."]}